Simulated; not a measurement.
{"formula": "BiIn2WO8", "space_group": "Cmmm", "property": "Bader charges", "method": {"name": "r²SCAN, with Bader's analysis of the density", "program": "our DFT code", "known_error": "In our tests on over 100 crystals, our DFT code's and VASP's mean charges of an element differed by 0.01 e in the median, and by about 0.3 e at most, in perchlorates, where our DFT code's match a calculation with all the electrons."}, "notes": ["A Bader charge is not an oxidation state: in a salt it's usually smaller, and in an alloy it also counts how the atoms share the space.", "Our own script averages the atoms' charges, and gives any maximum of the density on a bond between two like atoms of a non-metal or metalloid to those atoms.", "Electrons between the atoms, as in an electride, count as an atom's unless the density has a maximum there.", "The values leave out spin–orbit coupling."], "structure": {"cell": {"a": 6.783, "b": 6.955, "c": 6.613}, "sites": [["Bi", "2a", 0, 0, 0], ["In", "4l", 0, 0.5, 0.2593], ["W", "2d", 0, 0, 0.5], ["O", "4g", 0.3132, 0, 0], ["O", "4h", 0.2848, 0, 0.5], ["O", "8n", 0, 0.1865, 0.2846]], "relaxed_in": "r²SCAN", "starting_structure": "a calculated one from the Alexandria database"}, "values": {"mean_charges_e": {"Bi": 2.29, "In": 2.04, "W": 3.14, "O": -1.19}, "mean_basin_volumes_Å3": {"Bi": 15.5, "In": 11.6, "W": 8.8, "O": 13.6}}, "ground_state": {"method": "r²SCAN", "program": "our DFT code", "energy_above_hull_meV_per_atom": 70, "magnetic_order": "none"}, "notes_on_the_results": {"notes": ["The remaining notes are on the crystal's structure and ground state.", "The ground state's Fermi level lies about 1.0 eV below a gap of about 0.8 eV, with 1 hole between them for every 12 atoms."]}, "run_times": {"this_property": ["Our DFT code, r²SCAN single point with Bader charges (12 atoms, 576 k-points): 34 s on 4 vCPUs (AMD EPYC)."]}}